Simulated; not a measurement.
{"formula": "Sc4RhIr2", "space_group": "R-3m", "property": "electric field gradients and quadrupole couplings", "method": {"name": "r²SCAN", "program": "dft", "known_error": "These runs use's own PAW data, which differ from the ground state's."}, "notes": ["The gradients are for atoms at rest. Vzz is the tensor's principal value of largest size. A coupling is the size of eQVzz/h, for the isotope's tabulated quadrupole moment Q (Stone, IAEA, INDC(NDS)-0833, 2021). A site's number counts its element's sites in the structure's order.", "Spin–orbit coupling is left out, which can move the gradients at and beside Ir. In our tests it moved some heavy elements' by next to nothing, and Bi's in Bi₂Se₃ by over half."], "caution": "Some of these results are doubtful; see the notes after them.", "values": {"sites": {"Sc1": {"Vzz_1e21_V_per_m2": -2.31, "asymmetry": 0.0, "isotope": "45Sc", "quadrupole_coupling_size_MHz": 12.3, "highest_NQR_line_MHz": 2.63}, "Sc2": {"Vzz_1e21_V_per_m2": 1.98, "asymmetry": 0.0, "isotope": "45Sc", "quadrupole_coupling_size_MHz": 10.5, "highest_NQR_line_MHz": 2.26}, "Rh": {"Vzz_1e21_V_per_m2": -1.21, "asymmetry": 0.0}, "Ir": {"Vzz_1e21_V_per_m2": -2.37, "asymmetry": 0.0, "Vzz_axis": "along c (towards a neighbouring Sc)", "isotope": "191Ir", "quadrupole_coupling_size_MHz": 46.7, "highest_NQR_line_MHz": 23.4}}}, "structure": {"cell": {"a": 4.514, "c": 22.103}, "sites": [["Sc", "6c", 0, 0, 0.1269], ["Sc", "6c", 0, 0, 0.3778], ["Rh", "3a", 0, 0, 0], ["Ir", "6c", 0, 0, 0.2511]], "relaxed_in": "r²SCAN", "starting_structure": "a calculated one from the Alexandria database"}, "ground_state": {"method": "r²SCAN", "program": "dft", "energy_above_hull_meV_per_atom": 6, "magnetic_order": "none"}, "notes_on_the_results": {"notes": ["By Löwdin's projections in the DFT code, Ir's d orbitals hold 8.21 electrons, and dxy + dx²−y² − (dxz + dyz)/2 − dz² is 0.00, with z along the axis of Vzz. These counts move charge from anions to cations, so they compare only between sites with like neighbours, and to about 0.03 electron. A positive imbalance makes Vzz more positive, but uneven p orbitals, which aren't counted, often outweigh it.", "The gradient at Ir is less sure than the known error says.", "At Sc1, Sc2 and Rh, a coarser mesh of k-points may change the gradient by up to a quarter, or by 0.04 × 10²¹ V/m² where it is small."]}, "run_times": {"this_property": ["r²SCAN single point with electric field gradients (7 atoms, 2,916 k-points): 1.7 min on 4 vCPUs (Intel Xeon).", "r²SCAN single point with electric field gradients on a coarser k-mesh as a check (7 atoms, 1,372 k-points): 36 s on 4 vCPUs (Intel Xeon).", "r²SCAN single point (7 atoms, 864 k-points): 19 s on 4 vCPUs (AMD EPYC).", "Together these used 10 vCPU-minutes."]}}